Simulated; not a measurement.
{"formula": "Rb2TeF7", "space_group": "C2/c", "property": "refractive index and optical absorption", "method": {"name": "r²SCAN by independent particles, moved to HSE06's gap, without excitons, local fields, phonons or spin–orbit coupling", "program": "dft", "known_error": "We have no test on magnets, and in our tests on 54 other crystals with direct gaps over 1.2 eV, it missed the refractive index measured below the gap by 3% on average."}, "notes": ["The onsets share the error of HSE06's gap. We have no test on such magnets, and in our tests on 44 magnetic insulators of 3d metals HSE06 missed the measured gap by 0.7 eV on average.", "Coordinates of k are in the reciprocal axes of the conventional cell.", "The remaining notes are on the crystal's structure and ground state.", "r²SCAN can choose the wrong magnetic order, or give one to a crystal that really has none."], "caution": "Some of these results are doubtful; see the notes after them.", "structure": {"cell": {"a": 14.412, "b": 6.815, "c": 9.241, "beta": 130.95}, "sites": [["Rb", "8f", 0.1743, 0.0338, 0.2527], ["Te", "4e", 0, 0.5611, 0.25], ["F", "4e", 0, 0.8558, 0.25], ["F", "8f", 0.0779, 0.3663, 0.0172], ["F", "8f", 0.1081, 0.3138, 0.4084], ["F", "8f", 0.1595, 0.3771, 0.8166]], "relaxed_in": "r²SCAN", "starting_structure": "a calculated one from the Alexandria database"}, "values": {"refractive_index_at_long_wavelengths": 1.59, "electronic_permittivity": 2.52, "refractive_index_at_589_nm": 1.46, "refractive_index_at_589_nm_by_polarisation": {"at 6° from c": 1.37, "nearly perpendicular to the bc plane": 1.49, "along b": 1.51}, "birefringence_at_long_wavelengths": 0.036, "birefringence_at_589_nm": 0.146, "abbe_number": null, "onset_of_direct_absorption_at_1_per_μm_eV": 1.7, "onset_above_band_gap_eV": 0.12, "onset_of_direct_absorption_at_10_per_μm_eV": 1.7, "direct_absorption_at_589_nm_per_μm": 0, "efficiency_of_an_ideal_solar_cell_0.5_μm_thick_by_direct_absorption_percent": 4.2}, "ground_state": {"method": "r²SCAN", "program": "dft", "energy_above_hull_meV_per_atom": 43, "magnetic_order": "antiferromagnetic"}, "notes_on_the_results": {"notes": ["Every transition is moved up by 0.94 eV, which makes the least direct gap 1.70 eV, as in HSE06. The band gap in HSE06 is 1.58 eV, and without phonons nothing is absorbed between the two.", "The transition across r²SCAN's least direct gap, at the zone-boundary point k = (1, 0, −0.5), is weak: its Kane energy 2|p|²/m is 0.06 eV, as a mean over polarisations. No transition at that point up to 3.0 eV higher has a mean Kane energy of 1 eV. But absorption is strong just above that gap, so the transition across the least direct gap doesn't describe the edge.", "Up to 9 eV, the mean ε₂, smoothed by 0.1 eV, has 6 peaks, of which the lowest in energy and the most prominent are 0.68 at 4.8 eV, 2.1 at 6.1 eV, 1.0 at 6.8 eV and 2.5 at 8.3 eV.", "The mean index rises by 0.2491 from 656 to 486 nm, for an Abbe number of 1.8, which doesn't count, since the crystal absorbs at or near those wavelengths.", "Sunlight (AM1.5G) offers 26.1 mA/cm² above the band gap of 1.58 eV, of which a film 500 nm thick on a mirror, with no reflection at its front, absorbs 3.7 by direct transitions. With only the radiative loss of a perfect absorber with that gap, a film's efficiency would be 4.2%. That is as uncertain as the absorption near the edge.", "The shift exceeds the gap that it corrects, so the strength of the absorption near the edge is uncertain. Where that absorption is strong, the index is uncertain too, even at long wavelengths. In a magnet one shift for all transitions is crude, and those within an ion's own shell, which colour many such crystals, are missing. If p, d or f levels of Te form a band edge, spin–orbit coupling mixes them, which can brighten a weak or forbidden transition, though not one that parity forbids.", "The remaining notes are on the crystal's structure and ground state.", "The crystal's relaxation moved far from the starting structure.", "Where a spin is spread over several atoms, as here, the gap in r²SCAN was typically about half of HSE06's in our tests.", "By the formula's charges, its Te has a partly filled s shell, so in the real crystal those ions may split into two valences, and have no moments. In our tests the lowest forms of BaBiO₃, SrBiO₃ and BiO₂ had two Bi sites and no moments."]}, "run_times": {"this_property": ["HSE06 single point with band energies (20 atoms, 3×3×3 k-mesh, bands at 8 k-points, spin-polarised): 1.9 min on 16 vCPUs (Intel Xeon).", "r²SCAN single point with independent-particle optics (20 atoms, 135 k-points, 152 bands, k·p interpolation between the k-points, spin-polarised): 2.6 min on 16 vCPUs (Intel Xeon).", "r²SCAN single point with independent-particle optics (20 atoms, 135 k-points, 1 k-point for the optics, 28 empty bands, spin-polarised): 1.9 min on 16 vCPUs (Intel Xeon).", "Together these used 1.7 vCPU-hours."]}}